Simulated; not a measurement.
{"material": "amorphous Hf₃₅La₂₅Y₂₅Ti₁₅ oxide", "nominal_atomic_percent": {"Hf": 12.73, "La": 9.09, "O": 63.64, "Ti": 5.45, "Y": 9.09}, "how_its_cells_were_made": "The learned potential PET-MAD-S 1.6 cooled 6 melts of about 100 atoms (starting temperature 4300 to 4500 K) at 95 to 280 K/ps, with its pressure corrected to DFT's, to 45% of their starting temperature, and then to 300 K in a few ps. VASP, in r²SCAN+rVV10 without spin, then relaxed each glass's atoms and volume at 0 K. Springs kept the hot anions from pairing. So fast a quench leaves more disorder than a real glass has, and the composition may really crystallise or unmix.", "cell": "Number 3 of 6. One cell's values scatter about the glass's.", "atoms_in_the_cell": {"Hf": 13, "La": 9, "O": 63, "Ti": 5, "Y": 9}, "structure": {"method": "A learned potential's quench, last relaxed in r²SCAN+rVV10 by our DFT code.", "cubic_cell_side_angstrom": 11.16, "positions_angstrom": {"Hf": [[8.08, 6.16, 7.3], [9.22, 2.96, 8.74], [10.16, 8.69, 7.1], [2.6, 6.12, 3.39], [4.79, 9.98, 10.45], [10.76, 5.42, 2.32], [9.35, 0.19, 3.65], [2.98, 3.91, 6.68], [9.81, 2.03, 0.64], [5.56, 5.56, 4.63], [11.1, 4.66, 5.78], [4.59, 0.72, 6.15], [5.48, 8.45, 6.92]], "La": [[1.12, 4.33, 9.49], [8.33, 9.39, 0.67], [0.7, 9.2, 3.72], [6.06, 3.55, 8.62], [4.31, 9.64, 3.03], [3.74, 4.0, 0.9], [4.31, 6.73, 9.54], [0.47, 1.02, 6.46], [7.48, 4.65, 1.68]], "O": [[10.31, 10.07, 5.71], [2.72, 8.0, 4.52], [3.54, 5.61, 5.43], [2.04, 9.77, 1.88], [10.95, 5.92, 0.05], [8.69, 7.77, 6.06], [10.67, 3.55, 7.5], [10.49, 8.52, 10.66], [9.24, 6.49, 2.89], [9.15, 5.08, 5.96], [5.38, 8.21, 11.09], [3.58, 7.69, 7.23], [0.97, 7.12, 2.37], [5.9, 10.32, 6.39], [4.21, 4.78, 3.22], [6.49, 6.39, 2.94], [3.94, 4.55, 8.36], [4.09, 2.76, 5.58], [9.27, 1.5, 5.22], [10.66, 2.81, 10.14], [0.32, 10.18, 8.38], [4.53, 11.06, 1.05], [6.5, 4.97, 6.41], [2.72, 11.1, 6.63], [3.05, 0.11, 9.86], [9.68, 9.49, 2.74], [9.77, 1.02, 8.08], [2.53, 5.84, 10.74], [8.01, 2.54, 10.54], [6.68, 10.61, 10.54], [6.5, 8.8, 2.21], [6.7, 4.02, 3.9], [4.89, 2.42, 10.37], [4.74, 9.5, 8.53], [8.23, 4.76, 8.78], [5.88, 7.56, 5.13], [6.39, 1.57, 5.33], [2.34, 2.65, 10.66], [8.78, 9.73, 8.24], [1.36, 3.15, 5.49], [9.68, 0.1, 10.89], [0.33, 0.51, 4.03], [6.47, 7.22, 8.07], [10.62, 4.05, 3.9], [5.86, 2.95, 1.67], [7.69, 2.33, 7.52], [8.46, 1.04, 2.0], [0.95, 6.17, 4.79], [0.35, 1.54, 1.49], [9.68, 3.9, 1.44], [4.22, 0.34, 4.18], [5.57, 5.63, 0.38], [2.87, 8.6, 10.15], [4.76, 1.63, 7.98], [8.21, 7.07, 0.04], [0.98, 8.19, 6.82], [3.05, 2.14, 2.33], [2.15, 2.53, 8.02], [3.84, 7.25, 2.09], [1.5, 5.42, 7.15], [1.63, 4.63, 2.39], [7.9, 10.33, 4.49], [9.76, 6.96, 8.37]], "Ti": [[9.96, 10.77, 9.17], [3.39, 1.83, 9.29], [5.56, 7.17, 1.47], [2.18, 7.0, 6.13], [9.72, 6.93, 10.29]], "Y": [[2.46, 9.56, 8.17], [7.95, 8.1, 3.91], [2.31, 0.63, 0.89], [1.43, 7.75, 0.36], [7.89, 0.19, 6.47], [6.48, 1.36, 0.42], [5.0, 2.39, 3.6], [7.92, 3.24, 5.45], [1.12, 2.56, 3.31]]}}, "density": {"method": "The volume that VASP's r²SCAN+rVV10 gave after the learned potential's quench.", "known_error": "It was 4% from the measured density (root mean square) in 45 oxide glasses and dense films.", "g_per_cm3": 6.71}, "thermal_conductivity": {"method": "Calculated by the harmonic theory of Allen and Feldman, in r²SCAN+rVV10 without spin, by our plane-wave PAW DFT code. That relaxed the cell's atoms again at its volume, to 0.003 eV/Å, and found its force constants by perturbation theory, at 500 eV and Γ. They were interpolated to 4×4×4 wavevectors, with the long-ranged forces of the Born charges. A mode's diffusivity sums its couplings to the others by the heat flux, and we gave that sum's delta function a Gaussian's standard deviation of 1 meV, which is four spacings of the lower half of the modes. The modes have Bose–Einstein statistics, and the structure is frozen at every temperature. Anharmonicity, the long free paths of sound waves, any electrons' heat and a film's interfaces are left out.", "known_error": "It usually reads low, and it failed its check on films. For about 55 bulk oxide glasses at room temperature, it gave a median 0.8 of the measured value, and 0.65 to 1.1 for eight in ten. About a quarter of those were measured as diffusivities, which we multiplied by our own heat capacities. For 19 oxide and nitride films the median was 0.8 too, but that range was 0.5 to 1.6, and it predicted the changes between one laboratory's films no better than assuming none. In–Zn and In–Ga–Zn oxides read 0.45 to 0.75, and no oxide of Hf or Zr could be checked. Other temperatures are nearly unchecked, and the cold values can be much lower still, as Si₃N₄'s was at 100 K.", "at_300_k_w_per_m_k": 0.782, "along_x_y_and_z_at_300_k_w_per_m_k": [0.756, 0.811, 0.778], "by_temperature_w_per_m_k": {"100 K": 0.404, "150 K": 0.549, "200 K": 0.654, "250 K": 0.729, "300 K": 0.782, "400 K": 0.847, "500 K": 0.883, "600 K": 0.904}}, "dielectric_response": {"method": "Perturbation theory in r²SCAN+rVV10 by our DFT code, on a shifted 2×2×2 mesh, with the ions' part from the harmonic modes at Γ. One soft mode can dominate that part in a cell.", "known_error": "These weren't themselves checked against measurements. In 356 oxide cells both constants were a median 2% above those of a method in VASP, whose static constant erred by about 25% against measured oxides. That one was 1.6 to 1.8 times too high for five of nine films with much La or Zr, and only 0.4 to 0.6 of the four highest measured constants, those of Nb₂O₅, SrTa₂O₆, LaLuO₃ and a bismuth borate.", "electronic_dielectric_constant": 4.22, "static_dielectric_constant": 20.1, "mean_born_charges_e": {"Hf": 4.92, "La": 4.14, "O": -2.5, "Ti": 4.36, "Y": 3.87}}, "notes_on_the_results": {"remarks": ["1 of the 6 melts showed Bragg peaks at first, and ended amorphous only when cooled again, faster."]}, "run_times": ["r²SCAN+rVV10 relaxation, perturbation theory with a field and Allen–Feldman sums in our DFT code (99 atoms): 713 s on 16 vCPUs (AMD EPYC)."]}